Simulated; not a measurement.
{"formula": "Sc2Co2Ge", "space_group": "C2/c", "property": "orbital make-up of the electronic states", "method": {"name": "r²SCAN, with Löwdin's projections of the states", "program": "our DFT code", "known_error": "In our tests on 61 crystals, our DFT code and VASP agreed within 0.05 eV on a centre and 1 point on a share nine times in ten, but another choice of orbitals often changes a share by 10 to 60% of itself, and typically moves a centre by 0.1 eV, or by 0.3 for an early metal's d and 0.7 for a metal's p."}, "notes": ["Our DFT code projects the states on free atoms' orbitals, made orthogonal by Löwdin's method, and our own script averages over energy, so counts and shares are approximate.", "A shell's centre is the mean energy of the middle 80% of its filled states, over all its element's atoms, and its marks are the means around their 10% and 90% points. Its count includes its share of the bonds, so a formally empty shell has one too.", "Energies are from the Fermi level, and states are counted down to −12 eV, or −17 for Sc 3d, Ge 4s and Ge 4p. A shell may have gaps between its marks, so its centre is a mean and needn't be a level. Weight in a distant band can pull a mark far out, and the centre too.", "Densities of states are of both spins, and are converged to about 5%, except beside narrow peaks and in dips. Those at the Fermi level are averaged over about 0.1 eV, so beside a steep edge they take in its tail.", "The rest of the states lies in shells that aren't named, such as most elements' outer s, or in no orbital, as between the atoms. Most metals' empty p shells aren't projected on, so their neighbours' counts and shares take in part of that weight.", "The d shell of Sc is wide enough to take in part of the neighbours' states, so its weight in the filled states and at the Fermi level can be too high.", "The remaining notes are on the crystal's structure and ground state.", "r²SCAN puts the magnetic metals Cr, Fe and Co too low in energy beside many of their compounds, so one that has been made can seem unstable, most of all where that element is among its competing phases.", "r²SCAN can give a metal moments that are too large, or that the real one lacks, and can choose the wrong order."], "values": {"filled_shells": {"Sc 3d": {"electrons_per_atom": 1.9, "centre_eV": -1.98, "lower_mark_eV": -4.9, "upper_mark_eV": -0.4}, "Co 3d": {"electrons_per_atom": 7.9, "centre_eV": -1.95, "lower_mark_eV": -3.4, "upper_mark_eV": -0.8}, "Ge 4s": {"electrons_per_atom": 1.4, "centre_eV": -9.33, "lower_mark_eV": -10.2, "upper_mark_eV": -4.8}, "Ge 4p": {"electrons_per_atom": 3.3, "centre_eV": -3.44, "lower_mark_eV": -5.3, "upper_mark_eV": -0.9}}, "states_at_the_fermi_level_per_eV_per_atom": 0.39, "mean_states_per_eV_per_atom_in_ranges_from_the_fermi_level": {"−1.5 to 0 eV": 1.09, "−0.3 to 0 eV": 0.55, "0 to 0.3 eV": 0.51, "0 to 1.5 eV": 0.83}, "shares_at_the_fermi_level_percent": {"Sc 3d": 39, "Co 3d": 35, "Ge 4p": 10, "Ge 4s": 1, "the rest": 15}, "states_at_the_fermi_level_per_eV_per_atom_of_its_element": {"Sc 3d": 0.38, "Co 3d": 0.34, "Ge 4s": 0.014, "Ge 4p": 0.2}}, "structure": {"cell": {"a": 8.787, "b": 5.069, "c": 7.259, "beta": 104.4}, "sites": [["Sc", "8f", 0.1482, 0.1505, 0.1474], ["Co", "8f", 0.1402, 0.3564, 0.5018], ["Ge", "4e", 0, 0.6492, 0.25]], "relaxed_in": "r²SCAN", "starting_structure": "a calculated one from the Alexandria database"}, "ground_state": {"method": "r²SCAN", "program": "our DFT code", "energy_above_hull_meV_per_atom": 103, "magnetic_order": "antiferromagnetic"}, "notes_on_the_results": {"notes": ["Within 1.5 eV of the Fermi level the density of states, per eV and atom and averaged over about 0.1 eV, is highest (1.79) at −1.30 eV. Within 1.5 eV of the Fermi level it is lowest (0.39) at the Fermi level."]}, "run_times": {"this_property": ["Our DFT code, r²SCAN single point with density of states (10 atoms, 320 k-points, 2,560-point k-mesh for the density of states, spin-polarised): 3.9 min on 16 vCPUs (AMD EPYC)."]}}